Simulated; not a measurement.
{"formula": "Sr3Ga3Si2", "space_group": "Cmcm", "property": "Bader charges", "method": {"name": "r²SCAN, with Bader's analysis of the density", "program": "our DFT code", "known_error": "In our tests on over 100 crystals, our DFT code's and VASP's mean charges of an element differed by 0.01 e in the median, and by about 0.3 e at most, in perchlorates, where our DFT code's match a calculation with all the electrons."}, "notes": ["Sites are numbered by element in the order of the structure's list, and are given only where an element's atoms differ by 0.05 e or more.", "A Bader charge is not an oxidation state: in a salt it's usually smaller, and in an alloy it also counts how the atoms share the space.", "Our own script averages the atoms' charges, and gives any maximum of the density on a bond between two like atoms of a non-metal or metalloid to those atoms.", "Electrons between the atoms, as in an electride, count as an atom's unless the density has a maximum there."], "values": {"mean_charges_e": {"Sr": 1.34, "Ga": -0.61, "Si": -1.09}, "charges_of_unlike_sites_e": {"Ga1": -0.81, "Ga2": -0.51}, "mean_basin_volumes_Å3": {"Sr": 20.7, "Ga": 27.8, "Si": 29.6}}, "structure": {"cell": {"a": 4.182, "b": 12.02, "c": 16.292}, "sites": [["Sr", "4c", 0, 0.0356, 0.25], ["Sr", "8f", 0, 0.3397, 0.0927], ["Ga", "4c", 0, 0.7576, 0.25], ["Ga", "8f", 0, 0.0664, 0.0552], ["Si", "8f", 0, 0.3662, 0.6186]], "relaxed_in": "r²SCAN", "starting_structure": "a calculated one from the Alexandria database"}, "ground_state": {"method": "r²SCAN", "program": "our DFT code", "energy_above_hull_meV_per_atom": 54, "magnetic_order": "none"}, "run_times": {"this_property": ["Our DFT code, r²SCAN single point with Bader charges (16 atoms, 240 k-points): 20 s on 16 vCPUs (AMD EPYC)."]}}